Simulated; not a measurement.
{"formula": "Ag2InGaSe4", "space_group": "I-4", "property": "point defect", "of": {"defect": "Mg on Ga's site"}, "method": {"name": "HSE06 supercell at one k-point, with the atoms held where r²SCAN+rVV10 left them after a search in PBEsol, and corrected for its size", "program": "VASP 6.6.1, with our DFT code for the band gap and the permittivities, and pydefect 0.10.1 for the correction"}, "notes": ["Charges from +1 to −1 were calculated, in a supercell of 48 atoms whose images lie 11.1 Å apart. There, at one mean-value k-point, away from Γ, VASP relaxed seven defect structures with PBEsol, and then, with r²SCAN+rVV10, the best at each charge that the defect held. A relaxation stops, often at its first step in the second functional, once it is predicted to gain under 4 meV more in the first or 8 meV in the second, and that gain is counted. One that runs out of steps may have up to 50 meV left. The size correction (after Kumagai and Oba) uses a static permittivity of 10.7 to 11.0 by axis.", "Only the nearest neighbours are listed, so longer bonds may be left out.", "The remaining notes are on the crystal's structure and ground state.", "r²SCAN+rVV10 puts Cu's and Ag's filled d levels too high, so such a compound's gap is typically 0.6 to 1.1 eV too narrow, and can close."], "caution": "Some of these results are doubtful; see the notes after them.", "values": {"host_band_gap_eV": 1.18, "stable_charges": [0, -1], "transition_levels": [{"charges": "0/-1", "above_valence_band_eV": null, "below_conduction_band_eV": null}]}, "structure": {"cell": {"a": 6.048, "c": 11.377}, "sites": [["Ag", "2a", 0, 0, 0], ["Ag", "2c", 0, 0.5, 0.25], ["In", "2b", 0, 0, 0.5], ["Ga", "2d", 0, 0.5, 0.75], ["Se", "8g", 0.2316, 0.2643, 0.6312]], "relaxed_in": "r²SCAN+rVV10", "starting_structure": "a calculated one from the Materials Project"}, "ground_state": {"method": "r²SCAN+rVV10", "program": "our DFT code", "energy_above_hull_meV_per_atom": 1, "magnetic_order": "none"}, "notes_on_the_results": {"notes": ["VASP then ran HSE06 on two of the defect's structures and on the perfect cell, with the atoms held. Those are the states that were stable in r²SCAN or might become so, and the hybrid hasn't tested any other charge. The valence-band top is the perfect cell's highest level, moved by r²SCAN's step from its k-point to the true top, and the gap of 1.2 eV is HSE06's by our DFT code.", "A carrier is widely spread in the hybrid. In so small a cell its exchange with itself and the size correction then make its level too deep, so that isn't settled. In our tests such acceptors came out 0.15 to 0.35 eV deeper than measured.", "As the Fermi level rises through the gap, the defect's charge goes from 0 to −1. (0/−1) isn't settled, and came out 0.11 eV above the valence-band top and 1.07 eV below the conduction-band bottom. No positive state was found to be stable in the gap.", "Counting from the valence-band top, the study from r²SCAN+rVV10's energies, in the same gap, has (0/−1) shallow, about 0.05 eV from the valence-band top by a hydrogen-like model.", "At a charge of −1, it has 4 Se at 2.52 Å, where Ga had 4 Se at 2.41 Å. At a charge of 0, with one unpaired electron, it has 4 Se at 2.53 Å, where Ga had 4 Se at 2.41 Å.", "At a charge of 0 a carrier has a wide orbital, which in so small a cell gains up to 0.10 eV too much by exchange with itself, so it may be bound that much less."], "on_the_method": {"known_error": "Only two deep acceptors' levels were checked, which were 0.06 and 0.13 eV deeper than measured."}}, "run_times": {"this_property": ["Our DFT code, r²SCAN single point, 2 runs (8 atoms): 7 s (4×4×4 k-mesh) and 19 s (200 k-points) on 4 vCPUs (AMD EPYC).", "Our DFT code, r²SCAN single point with band energies, 2 runs (8 atoms, 5×5×5 k-mesh): 12 s (bands at 3 k-points) and 23 s (bands at 97 k-points) on 4 vCPUs (AMD EPYC).", "Our DFT code, HSE06 single point (8 atoms, 75 k-points): 30 s on 16 vCPUs (AMD EPYC).", "Our DFT code, r²SCAN single point with band energies (8 atoms, 5×5×5 k-mesh, bands at 4 k-points): 10 s on 4 vCPUs (AMD EPYC).", "Our DFT code, r²SCAN DFPT Γ-point phonons, permittivity and Born charges with their ground state (8 atoms, 200 k-points, further k-points of its own for the field's response): 5.1 min on 4 vCPUs (Intel Xeon 6975P-C).", "pydefect, finite-size charge corrections, 7 runs: 2 to 4 s each on 4 vCPUs (Intel Xeon), summing to 18 s.", "Its runs, timed or not, include those on the perfect crystal, and the semilocal search for the defect's structures."]}}